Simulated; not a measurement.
{"formula": "BiGaAl2S6", "space_group": "C2/c", "property": "refractive index and optical absorption", "method": {"name": "r²SCAN+rVV10 by independent particles, moved to HSE06's gap, without excitons, local fields, phonons or spin–orbit coupling", "program": "dft", "known_error": "In our tests on 54 crystals with direct gaps over 1.2 eV, it missed the refractive index measured below the gap by 3% on average, while Abbe numbers were about a quarter too high, and absorption near the edge was often only half the measured."}, "notes": ["Local fields would lower the index and the absorption most for light polarised perpendicular to its layers. In our tests on four layered semiconductors, that index less the one within the layers was 0.2 to 0.6 too high, so a large birefringence may be half the real one, and a small one many times too small or of the wrong sign. If p, d or f levels of Bi form a band edge, spin–orbit coupling mixes them, which can brighten a weak or forbidden transition, though not one that parity forbids, and can shrink the spread between polarisations.", "The onsets share the error of HSE06's gap. In our tests on 56 compounds of Tl, Pb or Bi, HSE06 without spin–orbit coupling missed the measured gap by 0.5 eV on average, and was usually too wide.", "The remaining notes are on the crystal's structure and ground state.", "Without spin–orbit coupling, the gap in r²SCAN+rVV10 of a compound of Pb, Bi or Po can be far wider than the real one, as it is in PbTe and Bi₂Te₃.", "With spin–orbit coupling a gap in r²SCAN+rVV10 is usually too narrow, so it needn't be nearer the real one than the gap without."], "caution": "Some of these results are doubtful; see the notes after them.", "values": {"refractive_index_at_long_wavelengths": 2.42, "electronic_permittivity": 5.86, "refractive_index_at_589_nm": 2.58, "refractive_index_at_589_nm_by_polarisation": {"nearly perpendicular to the bc plane": 2.48, "along b": 2.58, "at 8° from c": 2.67}, "birefringence_at_long_wavelengths": 0.146, "birefringence_at_589_nm": 0.184, "abbe_number": 12, "onset_of_direct_absorption_at_1_per_μm_eV": 3.12, "onset_above_band_gap_eV": 0.19, "onset_of_direct_absorption_at_10_per_μm_eV": 3.45, "direct_absorption_at_589_nm_per_μm": 0, "efficiency_of_an_ideal_solar_cell_0.5_μm_thick_by_direct_absorption_percent": 3.1}, "structure": {"cell": {"a": 12.534, "b": 12.477, "c": 6.73, "beta": 112.03}, "sites": [["Bi", "4e", 0, 0.0899, 0.25], ["Ga", "4e", 0, 0.8161, 0.25], ["Al", "8f", 0.0802, 0.4148, 0.1289], ["S", "8f", 0.1195, 0.43, 0.4915], ["S", "8f", 0.1253, 0.2528, 0.0636], ["S", "8f", 0.1287, 0.0685, 0.688]], "relaxed_in": "r²SCAN+rVV10", "starting_structure": "a calculated one from the Alexandria database"}, "ground_state": {"method": "r²SCAN+rVV10", "program": "dft", "energy_above_hull_meV_per_atom": 82, "magnetic_order": "none"}, "notes_on_the_results": {"notes": ["Every transition is moved up by 0.47 eV, which makes the least direct gap 3.02 eV, as in HSE06. The band gap in HSE06 is 2.93 eV, and without phonons nothing is absorbed between the two.", "The transition across r²SCAN+rVV10's least direct gap, at Γ, is forbidden or nearly so: its Kane energy 2|p|²/m is under 0.01 eV. The first transition at that point whose mean Kane energy is 1 eV or more lies 0.39 eV higher.", "Some polarisation reaches 1 per μm at 3.10 eV, and at 3.34 eV all of them do, a spread of 0.24 eV. The first polarisation lies at 51° from a and the last at 33° from a, 84° apart.", "Up to 10 eV, the mean ε₂, smoothed, has peaks of 8.3 at 4.5 eV, 8.0 at 5.5 eV and 6.9 at 8.1 eV.", "Sunlight (AM1.5G) offers 2.3 mA/cm² above the band gap of 2.93 eV, of which a film 500 nm thick on a mirror, with no reflection at its front, absorbs 1.3 by direct transitions. With only the radiative loss of a perfect absorber with that gap, a film's efficiency would be 3.1%.", "Spin–orbit coupling, which is left out, narrows the least direct gap by 0.63 eV, and may move the onsets by as much. The Abbe number would be lower, with the edge so near to blue light. A solar cell's efficiency could be far from this one."]}, "run_times": {"this_property": ["HSE06 single point with band energies (20 atoms, 24 k-points, bands at 4 k-points): 35 s on 32 vCPUs (AMD EPYC).", "r²SCAN+rVV10 single point with independent-particle optics, 2 runs (20 atoms, 40 k-points): 17 s (1 k-point for the optics, 40 empty bands) and 3.9 min (90 empty bands) on 16 vCPUs (AMD EPYC).", "Together these used 85 vCPU-minutes."]}}